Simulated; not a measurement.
{"material": "HfO2 with Sc on 6.25% of the cation sites and compensating vacancies on 1.56% of the O sites, as a (111) film at 0% biaxial strain", "series": ["Fluorite oxides with 2 Sc on cation sites and 1 anion vacancy, in a cell of 32 formula units, as a (111) film at 0% strain: the host changes", "HfO2 with 2 X on cation sites and 1 anion vacancy, in a cell of 32 formula units, as a (111) film at 0% strain: the element X changes", "HfO2 with 2n Sc on cation sites and n anion vacancies, in a cell of 32 formula units, as a (111) film at 0% strain: the number n changes", "HfO2 with 2 Sc on cation sites and 1 anion vacancy, in a cell of 32 formula units, as a (111) film: the strain changes"], "method": "Plane-wave PAW DFT in our DFT code, with static nuclei, in a neutral periodic cell of 32 formula units, Hf30Sc2O63. Structures were searched with the learned potential PET-MAD, which also proposed the steps, and relaxed on r²SCAN+rVV10's forces at the k-point (¼, ¼, ¼). Values in r²SCAN, PBEsol and LDA are each relaxed again in that functional, on its own lattice, and HSE06's are single points on the r²SCAN+rVV10 structures. Energies, gaps and charges are taken on four k-points that include Γ, after a search for lower electronic states, which also tries spin in the main method, and in the others if the gap is narrow. A gap is between the last filled and the first empty level there, a defect's included. The smooth cutoff is centred at 570 eV, or 510 eV in HSE06. The film is a bulk cell with no surfaces, whose plane is held at this strain from the same composition's stress-free polar phase (positive is tensile). It can stretch and shear out of that plane. The polar phase's long axis is a, its polar and spacer layers alternate along b, and its polar axis is c. Space groups are those of the pure oxides. Each phase was tested for a plateau by relaxing its atoms further, towards 0.001 eV/Å, and then its cell if they moved, and any fall of over 0.5 meV per formula unit was kept. The cations are in one fixed quasi-random arrangement. Coordinations are Hoppe's effective ones, with their weighted bond lengths. PET-MAD tried each compensating vacancy or guest anion on each site in turn, separately in each stress-free phase. The search for the tetragonal phase leans against forms in which Hf and Zr lose their eighth bond, and of two searches for a sevenfold phase, one that keeps it whole is preferred to one that half collapses. Each rival phase is clamped to the same plane, in the lowest of the orientations that fit it best. The polar phase has the film's named orientation, and is listed again in its own lowest one, which is the fair match for its rivals. Lattices are in the first one's axes. The orientations that are tried follow the pure phase's shape and symmetry, so with dopants or vacancies an untried one can lie lower. The other methods keep the main one's orientations, which needn't be their lowest, as the functionals differ in how far they favour a denser one. A phase that wasn't found may last in an orientation that fits less well. Two cells' levels are lined up by the mean electrostatic potential at their O atoms. There is no vibrational, surface or interface energy.", "known_errors": ["The checks against measurements give mean differences, for r²SCAN+rVV10 unless another method is named. Our marks were set beforehand. A value's is in brackets, and changes between compositions or stresses have to be within 50% of their size, with 80% going the right way.", "The polar phase's lattice constants, against measured ones of HfO2 with Ce, Y or Zr and of ZrO2: 0.6% off on 16 values (mark 1%). This met our marks.", "The HSE06 gap, against a film of Hf0.5Zr0.5O2: 6% too high on 1 value (mark 10%). This met our marks.", "The tetragonal phase's energy over the monoclinic's at 0 K, against the heats of that change in hot HfO2 and ZrO2: 28% too high on 2 values (mark 30%); the change is 98% off. This missed our marks.", "Whether the dopants with which one lab found a high remanent polarisation (Y, La, Sr, Ba, Nd, Sm and Er) favour polar over monoclinic HfO2, at 6.25%, more than those with a low one (Al, Ga, In, Mg, Co and Ni): 42 of 42 pairs go the right way. This met our marks. The order within either group wasn't tested.", "Which way HfO2's phases move with more Y, Sr, Ba, Mg or Ce, against experiment: 5 of 6 go the right way. This met our marks. The wrong one is Mg's.", "Other dopants weren't checked, nor the effects of vacancies or strain.", "VASP's r²SCAN+rVV10 differs by 6% on 23 energies (of 36 meV per formula unit on average).", "In undoped crystals, on 33 energies (of 47 meV per formula unit on average), the differences from the RPA are 6% for r²SCAN+rVV10, 33% for r²SCAN, 13% for PBEsol, 35% for LDA and 50% for HSE06.", "A doped cell's stress-free phases are searched twice, the second time harder. So a lower form may remain.", "Another quasi-random arrangement of the dopants changed 84 energies between phases by 24% on average, and 28 meV per formula unit at most."], "doubts": ["Some of these results are doubtful; see the notes after them."], "energy_over_the_polar_phase_meV_per_formula_unit": {"monoclinic (P2₁/c)": {"r²SCAN+rVV10": 43.1, "r²SCAN": 22.9, "PBEsol": 32.8, "LDA": 53.7, "HSE06": 8.3, "methods_agree_on_the_sign": "yes"}, "antipolar orthorhombic (Pbca)": {"r²SCAN+rVV10": -14.6, "r²SCAN": -11.1, "PBEsol": -12.0, "LDA": -13.9, "HSE06": -10.0, "methods_agree_on_the_sign": "yes"}, "tetragonal (P4₂/nmc)": {"r²SCAN+rVV10": 48.9, "r²SCAN": 49.2, "PBEsol": 43.0, "LDA": 39.5, "HSE06": 43.6, "methods_agree_on_the_sign": "yes"}, "best-oriented polar": {"r²SCAN+rVV10": -0.1, "r²SCAN": -0.1, "PBEsol": -0.2, "LDA": -0.2, "HSE06": -0.4, "methods_agree_on_the_sign": "too close to tell"}}, "lowest_of_these": {"r²SCAN+rVV10": "antipolar", "r²SCAN": "antipolar", "PBEsol": "antipolar", "LDA": "antipolar", "HSE06": "antipolar"}, "changes": {"from": "HfO2 with Sc on 6.25% of the cation sites and compensating vacancies on 1.56% of the O sites, stress-free", "the monoclinic (P2₁/c) phase's energy over that of the polar phase in the film's named orientation, in meV per formula unit": {"r²SCAN+rVV10": 88.6, "r²SCAN": 85.0, "PBEsol": 93.4, "LDA": 103.4, "HSE06": 78.7, "methods_agree_on_the_sign": "yes"}, "the antipolar orthorhombic (Pbca) phase's energy over that of the polar phase in the film's named orientation, in meV per formula unit": {"r²SCAN+rVV10": 1.1, "r²SCAN": 1.3, "PBEsol": 1.0, "LDA": 0.9, "HSE06": -0.2, "methods_agree_on_the_sign": "too close to tell"}, "the tetragonal (P4₂/nmc) phase's energy over that of the polar phase in the film's named orientation, in meV per formula unit": {"r²SCAN+rVV10": -7.9, "r²SCAN": -3.0, "PBEsol": -10.5, "LDA": -4.0, "HSE06": -11.8, "methods_agree_on_the_sign": "yes", "note": "The other case's record lists a doubt on this."}, "the polar phase's gap, in eV": {"r²SCAN+rVV10": 0.0, "r²SCAN": 0.0, "PBEsol": 0.0, "LDA": 0.01, "HSE06": 0.0, "methods_agree_on_the_sign": "too close to tell"}, "the polar phase's last filled and first empty levels, in eV": {"HSE06": [0.0, 0.01]}}, "phases": {"polar orthorhombic (Pca2₁)": {"search": "PET-MAD relaxed 17 starts, of which 17 kept this phase, and r²SCAN+rVV10 refined 1.", "r²SCAN+rVV10": {"a_b_c_A": [5.221, 5.015, 5.063], "volume_per_cation_site_A3": 33.14, "by_element": {"Sc": {"coordination": 6.2, "bond_A": 2.136, "bader_charge_e": 2.12}, "Hf": {"coordination": 6.7, "bond_A": 2.128, "bader_charge_e": 2.73}, "O": {"coordination": 3.4, "bond_A": 2.128, "bader_charge_e": -1.37}}, "mean_anion_shifts_from_fluorite_A": {"tetragonal_along_a": 0.339, "polar_along_c": 0.272, "antipolar_along_c": 0.273}, "mean_stress_in_the_plane_GPa": 0.1, "rms_shift_from_the_pure_phase_A": 0.08}, "r²SCAN": {"a_b_c_A": [5.236, 5.026, 5.078]}, "PBEsol": {"a_b_c_A": [5.218, 5.014, 5.061]}, "LDA": {"a_b_c_A": [5.171, 4.973, 5.017]}, "gap_eV": {"r²SCAN+rVV10": 3.9, "r²SCAN": 3.99, "PBEsol": 3.52, "LDA": 3.47, "HSE06": 5.06}, "lowest_sites_found": [{"what": "anion vacancy", "bonded_sites": ["Hf", "Hf", "Sc"], "nearest_dopant_A": 2.0}]}, "monoclinic (P2₁/c)": {"search": "PET-MAD relaxed 18 starts, of which 18 kept this phase, and r²SCAN+rVV10 refined 2.", "r²SCAN+rVV10": {"a_b_c_A": [5.049, 5.16, 5.374], "angles_deg": [85.1, 88.4, 90.4], "volume_per_cation_site_A3": 34.86, "by_element": {"Sc": {"coordination": 5.5, "bond_A": 2.102, "bader_charge_e": 2.12}, "Hf": {"coordination": 6.2, "bond_A": 2.113, "bader_charge_e": 2.73}, "O": {"coordination": 3.2, "bond_A": 2.116, "bader_charge_e": -1.37}}, "mean_stress_in_the_plane_GPa": 3.1}, "r²SCAN": {"a_b_c_A": [5.059, 5.173, 5.396], "angles_deg": [85.0, 88.4, 90.4]}, "PBEsol": {"a_b_c_A": [5.05, 5.159, 5.374], "angles_deg": [85.0, 88.3, 90.3]}, "LDA": {"a_b_c_A": [5.01, 5.118, 5.318], "angles_deg": [85.1, 88.4, 90.3]}, "gap_eV": {"r²SCAN+rVV10": 4.2, "r²SCAN": 4.27, "PBEsol": 3.79, "LDA": 3.75, "HSE06": 5.37}, "last_filled_and_first_empty_levels'_shifts_from_the_polar_phase_eV": {"HSE06": [-0.13, 0.18]}, "lowest_sites_found": [{"what": "anion vacancy", "bonded_sites": ["Hf", "Hf", "Sc"], "nearest_dopant_A": 2.1}]}, "antipolar orthorhombic (Pbca)": {"search": "PET-MAD relaxed 22 starts, of which 22 kept this phase, and r²SCAN+rVV10 refined 4.", "r²SCAN+rVV10": {"a_b_c_A": [5.227, 5.004, 5.055], "angles_deg": [90.2, 90.0, 90.1], "volume_per_cation_site_A3": 33.05, "by_element": {"Sc": {"coordination": 6.3, "bond_A": 2.142, "bader_charge_e": 2.12}, "Hf": {"coordination": 6.8, "bond_A": 2.133, "bader_charge_e": 2.73}, "O": {"coordination": 3.5, "bond_A": 2.132, "bader_charge_e": -1.37}}, "mean_stress_in_the_plane_GPa": 1.4}, "r²SCAN": {"a_b_c_A": [5.239, 5.017, 5.07], "angles_deg": [90.1, 90.0, 90.1]}, "PBEsol": {"a_b_c_A": [5.225, 5.003, 5.053], "angles_deg": [90.2, 90.0, 90.1]}, "LDA": {"a_b_c_A": [5.181, 4.961, 5.008], "angles_deg": [90.2, 89.9, 90.1]}, "gap_eV": {"r²SCAN+rVV10": 3.95, "r²SCAN": 4.05, "PBEsol": 3.58, "LDA": 3.53, "HSE06": 5.12}, "last_filled_and_first_empty_levels'_shifts_from_the_polar_phase_eV": {"HSE06": [-0.11, -0.05]}, "lowest_sites_found": [{"what": "anion vacancy", "bonded_sites": ["Hf", "Hf", "Sc"], "nearest_dopant_A": 2.0}]}, "tetragonal (P4₂/nmc)": {"search": "PET-MAD relaxed 19 starts, of which 17 kept this phase, and r²SCAN+rVV10 refined 1.", "r²SCAN+rVV10": {"a_b_c_A": [5.139, 5.11, 5.067], "angles_deg": [88.9, 90.8, 90.0], "volume_per_cation_site_A3": 33.25, "by_element": {"Sc": {"coordination": 5.9, "bond_A": 2.131, "bader_charge_e": 2.12}, "Hf": {"coordination": 6.6, "bond_A": 2.134, "bader_charge_e": 2.73}, "O": {"coordination": 3.4, "bond_A": 2.136, "bader_charge_e": -1.37}}, "mean_stress_in_the_plane_GPa": 1.8, "rms_shift_from_the_pure_phase_A": 0.31, "share_of_Hf_and_Zr_with_eight_bonds_of_those_that_vacancies_allow": 0.3}, "r²SCAN": {"a_b_c_A": [5.16, 5.12, 5.077], "angles_deg": [88.9, 90.8, 89.9]}, "PBEsol": {"a_b_c_A": [5.131, 5.113, 5.066], "angles_deg": [88.8, 90.9, 90.0]}, "LDA": {"a_b_c_A": [5.077, 5.073, 5.027], "angles_deg": [88.7, 90.9, 90.0]}, "gap_eV": {"r²SCAN+rVV10": 4.65, "r²SCAN": 4.67, "PBEsol": 4.15, "LDA": 4.12, "HSE06": 5.86}, "last_filled_and_first_empty_levels'_shifts_from_the_polar_phase_eV": {"HSE06": [-0.08, 0.72]}, "lowest_sites_found": [{"what": "anion vacancy", "bonded_sites": ["Hf", "Hf", "Hf", "Sc"], "nearest_dopant_A": 2.0}]}, "non-polar orthorhombic (Pbcn)": {"search": "PET-MAD relaxed 2 starts, of which 0 kept this phase, and r²SCAN+rVV10 refined 1.", "not_found": "In r²SCAN+rVV10 it relaxed to a structure nearer to the polar phase. It ended 0.33 Å rms from the pure polar phase, with 8 atoms over 0.7 Å from its sites, and 41% of the way to the monoclinic phase. That end lies at +45.7 meV per formula unit from the polar phase."}, "best-oriented polar": {"search": "PET-MAD relaxed 21 starts, of which 21 kept this phase, and r²SCAN+rVV10 refined 2.", "r²SCAN+rVV10": {"a_b_c_A": [5.222, 5.054, 5.025], "angles_deg": [89.9, 90.4, 89.6], "volume_per_cation_site_A3": 33.16, "by_element": {"Sc": {"coordination": 6.2, "bond_A": 2.135, "bader_charge_e": 2.12}, "Hf": {"coordination": 6.7, "bond_A": 2.128, "bader_charge_e": 2.73}, "O": {"coordination": 3.4, "bond_A": 2.128, "bader_charge_e": -1.37}}, "mean_stress_in_the_plane_GPa": 0.2}, "r²SCAN": {"a_b_c_A": [5.237, 5.068, 5.037], "angles_deg": [89.9, 90.4, 89.6]}, "PBEsol": {"a_b_c_A": [5.219, 5.052, 5.023], "angles_deg": [89.9, 90.4, 89.6]}, "LDA": {"a_b_c_A": [5.172, 5.008, 4.982], "angles_deg": [89.9, 90.3, 89.7]}, "gap_eV": {"r²SCAN+rVV10": 3.9, "r²SCAN": 3.99, "PBEsol": 3.53, "LDA": 3.47, "HSE06": 5.07}, "last_filled_and_first_empty_levels'_shifts_from_the_polar_phase_eV": {"HSE06": [0.0, 0.01]}}}, "r²SCAN+rVV10_structure_of_the_polar_phase": {"cell_A": [[10.442, -0.007, 0.016], [-0.007, 10.03, 0.016], [-0.007, -0.007, 10.127]], "fractional_positions": {"Sc": "0.0155 0.0051 0.0023; 0.2238 0.5289 0.2606", "Hf": "0.0169 0.0095 0.4972; 0.9858 0.2425 0.2460; 0.9825 0.2398 0.7499; 0.0191 0.5086 0.0022; 0.0164 0.5083 0.5016; 0.9826 0.7439 0.2485; 0.9829 0.7417 0.7524; 0.2326 0.0119 0.2498; 0.2305 0.0050 0.7473; 0.2579 0.2315 0.9822; 0.2654 0.2425 0.4999; 0.2334 0.5084 0.7487; 0.2645 0.7421 0.9990; 0.2660 0.7434 0.5017; 0.5161 0.0083 0.0035; 0.5170 0.0052 0.5031; 0.5011 0.2347 0.2596; 0.4851 0.2406 0.7505; 0.5131 0.5089 0.9981; 0.5139 0.5109 0.4975; 0.4816 0.7403 0.2486; 0.4841 0.7405 0.7506; 0.7397 0.0064 0.2499; 0.7343 0.0087 0.7521; 0.7687 0.2405 0.9993; 0.7696 0.2418 0.5010; 0.7324 0.5104 0.2489; 0.7330 0.5085 0.7497; 0.7675 0.7402 0.9976; 0.7670 0.7411 0.5007", "O": "0.1383 0.1495 0.1233; 0.1191 0.1489 0.3730; 0.1319 0.1446 0.6223; 0.1181 0.1441 0.8691; 0.0830 0.4060 0.1769; 0.1826 0.4125 0.4347; 0.0655 0.4102 0.6817; 0.1852 0.4093 0.9297; 0.1269 0.6543 0.1250; 0.1146 0.6505 0.3777; 0.1335 0.6449 0.6260; 0.1170 0.6419 0.8751; 0.0661 0.9153 0.1895; 0.1868 0.9147 0.4318; 0.0657 0.9085 0.6763; 0.1833 0.9079 0.9260; 0.3823 0.1378 0.1264; 0.3714 0.1057 0.3743; 0.3838 0.1063 0.6244; 0.3671 0.0988 0.8735; 0.4262 0.3456 0.4160; 0.3164 0.3382 0.6803; 0.4277 0.3398 0.9311; 0.3785 0.6021 0.1255; 0.3668 0.6113 0.3768; 0.3828 0.6042 0.6253; 0.3665 0.6059 0.8741; 0.3196 0.8476 0.1750; 0.4345 0.8403 0.4304; 0.3179 0.8388 0.6803; 0.4357 0.8387 0.9321; 0.6386 0.1434 0.1282; 0.6229 0.1414 0.3797; 0.6344 0.1453 0.6275; 0.6142 0.1445 0.8785; 0.5558 0.4081 0.1780; 0.6782 0.4054 0.4249; 0.5652 0.4088 0.6764; 0.6807 0.4086 0.9289; 0.6301 0.6444 0.1243; 0.6161 0.6447 0.3740; 0.6320 0.6438 0.6237; 0.6175 0.6447 0.8739; 0.5639 0.9153 0.1849; 0.6854 0.9097 0.4318; 0.5659 0.9101 0.6818; 0.6814 0.9116 0.9338; 0.8844 0.1072 0.1252; 0.8698 0.1059 0.3745; 0.8833 0.1041 0.6238; 0.8638 0.1088 0.8723; 0.8180 0.3432 0.1796; 0.9332 0.3411 0.4282; 0.8167 0.3408 0.6785; 0.9351 0.3400 0.9311; 0.8815 0.6029 0.1249; 0.8651 0.6042 0.3744; 0.8827 0.6056 0.6256; 0.8667 0.6019 0.8749; 0.8146 0.8372 0.1793; 0.9330 0.8400 0.4307; 0.8146 0.8387 0.6822; 0.9313 0.8374 0.9295"}}, "notes_on_the_results": {"doubts": ["The cell that is listed as the monoclinic phase is strongly distorted, and lies 28% of the way to the tetragonal phase.", "The cell that is listed as tetragonal is so only on average. It has distorted with the cell's own period, and only 30% of the Hf and Zr that could have eight bonds keep them. An undistorted tetragonal phase would lie higher."]}, "run_times": ["one phase's search with PET-MAD, and its r²SCAN+rVV10 relaxations in our DFT code, 5 runs (95 atoms): 493 to 1,087 s each on 4 vCPUs (AMD EPYC).", "one phase's search with PET-MAD, and its r²SCAN+rVV10 relaxations in our DFT code, 5 runs (95 atoms): 920 to 1,996 s each on 8 vCPUs (AMD EPYC).", "tighter r²SCAN+rVV10 relaxations of the phases in our DFT code, 6 runs (95 atoms): 59 to 164 s each on 8 vCPUs (AMD EPYC 9755, Intel Xeon).", "one phase's r²SCAN+rVV10 relaxations in our DFT code as a clamped film, with starts and steps from PET-MAD, 6 runs (95 atoms): 204 to 553 s each on 8 vCPUs (AMD EPYC 9755, Intel Xeon).", "r²SCAN+rVV10 single points in our DFT code, with a search for lower electronic states and Bader charges (95 atoms): 1,559 s on 8 vCPUs (AMD EPYC).", "the phases, bands and saddle relaxed again in r²SCAN, in our DFT code, with steps from PET-MAD (95 atoms): 2,400 s on 8 vCPUs (AMD EPYC 9755).", "tighter r²SCAN relaxations of the phases in our DFT code (95 atoms): 283 s on 8 vCPUs (AMD EPYC 9755).", "r²SCAN single points in our DFT code, with a search for lower electronic states (95 atoms): 913 s on 8 vCPUs (AMD EPYC 9755).", "the phases, bands and saddle relaxed again in PBEsol, in our DFT code, with steps from PET-MAD (95 atoms): 1,986 s on 8 vCPUs (AMD EPYC 9755).", "tighter PBEsol relaxations of the phases in our DFT code (95 atoms): 265 s on 8 vCPUs (AMD EPYC 9755).", "PBEsol single points in our DFT code, with a search for lower electronic states (95 atoms): 319 s on 8 vCPUs (AMD EPYC 9755).", "the phases, bands and saddle relaxed again in LDA, in our DFT code, with steps from PET-MAD (95 atoms): 2,214 s on 8 vCPUs (AMD EPYC 9755).", "tighter LDA relaxations of the phases in our DFT code (95 atoms): 202 s on 8 vCPUs (AMD EPYC 9755).", "LDA single points in our DFT code, with a search for lower electronic states (95 atoms): 261 s on 8 vCPUs (AMD EPYC 9755).", "HSE06 single points in our DFT code, with a search for lower electronic states (95 atoms): 78 s on one H100."]}